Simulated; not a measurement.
{"formula": "CsV3O6(TeO3)2", "space_group": "P6_3", "property": "electric field gradients and quadrupole couplings", "method": {"name": "r²SCAN", "program": "dft", "known_error": "In our tests on 74 crystals, 83 quadrupole couplings of various elements lay typically 10% from the measured ones, and within 25% four times in five, though small ones can be far off."}, "notes": ["The gradients are for atoms at rest. Vzz is the tensor's principal value of largest size. A coupling is the size of eQVzz/h, for the isotope's tabulated quadrupole moment Q (Stone, IAEA, INDC(NDS)-0833, 2021). A site's number counts its element's sites in the structure's order.", "Spin–orbit coupling is left out, which can move the gradients at and beside Te. In our tests it moved some heavy elements' by next to nothing, and Bi's in Bi₂Se₃ by over half.", "The remaining notes are on the crystal's structure and ground state.", "In a chromate or an alkali metal's vanadate, the gap in r²SCAN can be too wide, as four were by 15 to 23% in our tests."], "structure": {"cell": {"a": 7.199, "c": 11.6}, "sites": [["Cs", "2b", "1/3", "2/3", 0.0046], ["V", "6c", 0.1241, 0.3342, 0.6791], ["Te", "2a", 0, 0, 0.4135], ["Te", "2b", "1/3", "2/3", 0.4374], ["O", "6c", 0.0824, 0.5377, 0.6991], ["O", "6c", 0.1174, 0.8688, 0.1482], ["O", "6c", 0.1213, 0.8576, 0.8324], ["O", "6c", 0.1902, 0.7882, 0.5138]], "relaxed_in": "r²SCAN", "starting_structure": "a calculated one from the Materials Project"}, "values": {"sites": {"Cs": {"Vzz_1e21_V_per_m2": -0.138, "asymmetry": 0.0, "isotope": "133Cs", "quadrupole_coupling_size_MHz": 0.011, "highest_NQR_line_MHz": 0.002}, "V": {"Vzz_1e21_V_per_m2": -5.53, "asymmetry": 0.57, "Vzz_axis": "at 36° to its shortest bond (to O)", "isotope": "51V", "quadrupole_coupling_size_MHz": 6.96, "highest_NQR_line_MHz": 1.44}, "Te1": {"Vzz_1e21_V_per_m2": -49.8, "asymmetry": 0.0}, "Te2": {"Vzz_1e21_V_per_m2": -47.9, "asymmetry": 0.0}, "O1": {"Vzz_1e21_V_per_m2": -3.89, "asymmetry": 0.4, "isotope": "17O", "quadrupole_coupling_size_MHz": 2.41, "highest_NQR_line_MHz": 0.701}, "O2": {"Vzz_1e21_V_per_m2": -4.08, "asymmetry": 0.61, "isotope": "17O", "quadrupole_coupling_size_MHz": 2.52, "highest_NQR_line_MHz": 0.712}, "O3": {"Vzz_1e21_V_per_m2": 10.5, "asymmetry": 0.25, "isotope": "17O", "quadrupole_coupling_size_MHz": 6.5, "highest_NQR_line_MHz": 1.93}, "O4": {"Vzz_1e21_V_per_m2": 11.0, "asymmetry": 0.31, "isotope": "17O", "quadrupole_coupling_size_MHz": 6.82, "highest_NQR_line_MHz": 2.01}}}, "ground_state": {"method": "r²SCAN", "program": "dft", "energy_above_hull_meV_per_atom": 4, "magnetic_order": "none"}, "notes_on_the_results": {"notes": ["By Löwdin's projections, V's d orbitals hold 3.21 electrons, and dxy + dx²−y² − (dxz + dyz)/2 − dz² is −0.18, with z along the axis of Vzz. These counts move charge from anions to cations, so they compare only between sites with like neighbours, and to about 0.03 electron. A positive imbalance makes Vzz more positive, but uneven p orbitals, which aren't counted, often outweigh it."]}, "run_times": {"this_property": ["r²SCAN single point with electric field gradients (36 atoms, 108 k-points): 22 s on 16 vCPUs (AMD EPYC).", "r²SCAN single point (36 atoms, 108 k-points): 29 s on 16 vCPUs (AMD EPYC).", "Together these used 14 vCPU-minutes."]}}